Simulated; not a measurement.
{"formula": "SnP4O12", "space_group": "C2/c", "property": "Bader charges", "method": {"name": "r²SCAN, with Bader's analysis of the density", "program": "our DFT code", "known_error": "In our tests on over 100 crystals, our DFT code's and VASP's mean charges of an element differed by 0.01 e in the median, and by about 0.3 e at most, in perchlorates, where our DFT code's match a calculation with all the electrons."}, "notes": ["Sites are numbered by element in the order of the structure's list, and are given only where an element's atoms differ by 0.05 e or more.", "A Bader charge is not an oxidation state: in a salt it's usually smaller, and in an alloy it also counts how the atoms share the space.", "Our own script averages the atoms' charges, and gives any maximum of the density on a bond between two like atoms of a non-metal or metalloid to those atoms.", "The values leave out spin–orbit coupling.", "The remaining notes are on the crystal's structure and ground state.", "The gap in r²SCAN is typically 20 to 30% too narrow, by our tests."], "caution": "The crystal's structure or ground state is in some doubt; see the notes after the results.", "structure": {"cell": {"a": 11.853, "b": 8.343, "c": 9.938, "beta": 117.43}, "sites": [["Sn", "4c", 0.25, 0.25, 0], ["P", "8f", -0.0124, 0.2381, 0.0244], ["P", "8f", 0.1817, 0.0018, 0.6967], ["O", "8f", 0.0378, 0.3805, 0.4118], ["O", "8f", 0.0575, 0.0992, 0.153], ["O", "8f", 0.0615, 0.2391, 0.9322], ["O", "8f", 0.1433, 0.1461, 0.5819], ["O", "8f", 0.2272, 0.0618, 0.8549], ["O", "8f", 0.2219, 0.4027, 0.826]], "relaxed_in": "r²SCAN", "starting_structure": "a calculated one from the Materials Project"}, "values": {"mean_charges_e": {"Sn": 2.78, "P": 3.87, "O": -1.52}, "charges_of_unlike_sites_e": {"P1": 3.83, "P2": 3.91, "O1": -1.47, "O2": -1.6, "O3": -1.48, "O4": -1.6, "O5": -1.5, "O6": -1.48}, "mean_basin_volumes_Å3": {"Sn": 9.5, "P": 2.9, "O": 16.2}}, "ground_state": {"method": "r²SCAN", "program": "our DFT code", "energy_above_hull_meV_per_atom": 38, "magnetic_order": "none"}, "notes_on_the_results": {"notes": ["The remaining notes are on the crystal's structure and ground state.", "Another structure of this formula, one from the Materials Project in space group Pbcn, lies 19 meV per atom below the crystal."]}, "run_times": {"this_property": ["Our DFT code, r²SCAN single point with Bader charges (34 atoms, 100 k-points): 24 s on 16 vCPUs (AMD EPYC)."]}}